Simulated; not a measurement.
{"formula": "C14H15NO5", "space_group": "P1", "property": "effective masses", "method": {"name": "r²SCAN+rVV10 without spin–orbit coupling or phonons, as the bare bands' conductivity masses, averaged over each edge's carriers at 300 K", "program": "The DFT code and BoltzTraP2 26.3.1"}, "notes": ["A carrier's mass is the harmonic mean over directions.", "The distance to the next band is the least at one k-point, among the states within 0.1 eV of the edge.", "A density-of-states mass gives the effective density of states at 300 K, and can lie under the conductivity mass where a band isn't parabolic.", "Values are capped at 50 mₑ. A heavier mass is only rough, and the interpolation's noise can make it far too light.", "Coordinates of k are in the reciprocal axes of the conventional cell.", "The remaining notes are on the crystal's structure and ground state.", "In a crystal of molecules, the gap in r²SCAN+rVV10 was typically 35 to 45% narrower than by G₀W₀ in our tests."], "values": {"electron_mass_mₑ": 5.2, "electron_masses_by_direction_mₑ": {"at 2° from b": 1.9, "at 7° from a": 20, "normal to the ab plane": "over 50"}, "electron_density_of_states_mass_mₑ": 9.0, "effective_density_of_conduction_states_at_300_K_per_cm3": 6.8e+20, "conduction_bottom_at": "zone-boundary point k = (0.5, 0.5, 0)", "distance_to_the_next_conduction_band_eV": 1.14, "hole_mass_mₑ": 13, "hole_masses_by_direction_mₑ": {"at 5° from a": 4.8, "at 27° from [01−1]": "over 50", "at 7° from [1−1−1]": "over 50"}, "hole_density_of_states_mass_mₑ": 11, "effective_density_of_valence_states_at_300_K_per_cm3": 9.4e+20, "valence_top_at": "zone-boundary point k = (0.5, 0.5, 0)", "distance_to_the_next_valence_band_eV": 0.58}, "structure": {"cell": {"a": 5.208, "b": 5.815, "c": 10.279, "alpha": 88, "beta": 76.31, "gamma": 80.93}, "sites": [["C", "1a", 0, 0, 0], ["C", "1a", 0.0086, 0.8407, 0.8957], ["C", "1a", 0.2326, 0.7085, 0.2673], ["C", "1a", 0.247, 0.5404, 0.1702], ["C", "1a", 0.3853, 0.0603, 0.344], ["C", "1a", 0.4163, 0.8661, 0.2474], ["C", "1a", 0.4448, 0.5284, 0.054], ["C", "1a", 0.4644, 0.1697, 0.5626], ["C", "1a", 0.5679, 0.3973, 0.5119], ["C", "1a", 0.5938, 0.071, 0.675], ["C", "1a", 0.617, 0.8457, 0.1296], ["C", "1a", 0.6347, 0.6805, 0.0302], ["C", "1a", 0.8363, 0.6836, 0.9083], ["C", "1a", 0.8546, 0.5194, 0.7973], ["H", "1a", 0.0064, 0.5558, 0.7093], ["H", "1a", 0.1007, 0.4226, 0.1854], ["H", "1a", 0.1647, 0.8472, 0.8056], ["H", "1a", 0.1751, 0.1135, 0.3924], ["H", "1a", 0.2468, 0.2031, 0.5969], ["H", "1a", 0.4497, 0.3991, 0.9799], ["H", "1a", 0.4659, 0.2096, 0.2931], ["H", "1a", 0.4895, 0.8307, 0.4948], ["H", "1a", 0.5137, 0.1769, 0.765], ["H", "1a", 0.5541, 0.8942, 0.6988], ["H", "1a", 0.6625, 0.531, 0.77], ["H", "1a", 0.7325, 0.9714, 0.4124], ["H", "1a", 0.8105, 0.0652, 0.6451], ["H", "1a", 0.907, 0.3403, 0.8293], ["H", "1a", 0.9362, 0.5897, 0.3919], ["O", "1a", 0.0402, 0.7263, 0.3812], ["O", "1a", 0.1511, 0.1399, 0.9985], ["O", "1a", 0.441, 0.5804, 0.5702], ["O", "1a", 0.7795, 0.3769, 0.4203], ["O", "1a", 0.7948, 0.9981, 0.1145], ["N", "1a", 0.5295, 0.9944, 0.453]], "relaxed_in": "r²SCAN+rVV10", "starting_structure": "a measured one from the Crystallography Open Database"}, "ground_state": {"method": "r²SCAN+rVV10", "program": "dft", "energy_above_hull_meV_per_atom": 164, "magnetic_order": "none"}, "notes_on_the_results": {"notes": ["Electrons, whose edge lies at the zone-boundary point k = (0.5, 0.5, 0): 1.90 mₑ at 2° from b, 20.4 at 7° from a and 300 normal to the ab plane, with a harmonic mean of 5.18. Their density-of-states mass, with all bands and valleys, is 8.99 mₑ. At the edge's own wavevector, the next band lies 1.19 eV higher. Among the states within 0.1 eV of the edge, that vertical distance falls to about 1.14 eV.", "Holes, whose edge lies at the zone-boundary point k = (0.5, 0.5, 0): 4.78 mₑ at 5° from a, 60 at 27° from [01−1] and 73 at 7° from [1−1−1], with a harmonic mean of 12.5. Their density-of-states mass, with all bands and valleys, is 11.2 mₑ. At the edge's own wavevector, the next band lies 0.81 eV lower. Among the states within 0.1 eV of the edge, that vertical distance falls to about 0.58 eV."], "on_the_method": {"known_error": "We have no test on crystals of molecules or on bands as narrow as its electrons' and holes', whose masses depend strongly on the functional, and whose real carriers often hop as small polarons."}}, "run_times": {"this_property": ["r²SCAN+rVV10 single point with band energies, 5 runs (35 atoms, 32 k-points): from 6 s (bands at 1 k-point) to 48 s (bands at 320 k-points) on 16 vCPUs (AMD EPYC), summing to 2.2 min.", "BoltzTraP2, band interpolation and Boltzmann transport (35 atoms, 2 bands, 361 irreducible k-points): 3 s on 4 vCPUs (AMD EPYC).", "Together these used 36 vCPU-minutes."]}}